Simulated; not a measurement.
{"formula": "PaCuGe", "space_group": "P-6m2", "property": "Bader charges", "method": {"name": "r²SCAN, with Bader's analysis of the density", "program": "our DFT code", "known_error": "In our tests on over 100 crystals, our DFT code's and VASP's mean charges of an element differed by 0.01 e in the median, and by about 0.3 e at most, in perchlorates, where our DFT code's match a calculation with all the electrons."}, "notes": ["A Bader charge is not an oxidation state: in a salt it's usually smaller, and in an alloy it also counts how the atoms share the space.", "Our own script averages the atoms' charges, and gives any maximum of the density on a bond between two like atoms of a non-metal or metalloid to those atoms.", "Electrons between the atoms, as in an electride, count as an atom's unless the density has a maximum there.", "The values leave out spin–orbit coupling.", "The remaining notes are on the crystal's structure and ground state.", "Few compounds of Pa have been made, so a missing competing phase is likelier than usual.", "DFT can miss strong correlation in the 5f bands of protactinium, so the real states at the Fermi level may be quite different."], "caution": "The crystal's structure or ground state is in some doubt; see the notes after the results.", "structure": {"cell": {"a": 4.082, "c": 3.936}, "sites": [["Pa", "1a", 0, 0, 0], ["Cu", "1d", "1/3", "2/3", 0.5], ["Ge", "1f", "2/3", "1/3", 0.5]], "relaxed_in": "r²SCAN", "starting_structure": "a calculated one, made by putting other elements into a structure from the Materials Project or the Crystallography Open Database and relaxing it with the learned potential PET-OMat"}, "values": {"mean_charges_e": {"Pa": 1.6, "Cu": -0.67, "Ge": -0.92}, "mean_basin_volumes_Å3": {"Pa": 21.9, "Cu": 15.6, "Ge": 19.4}}, "ground_state": {"method": "r²SCAN", "program": "our DFT code", "energy_above_hull_meV_per_atom": 7, "magnetic_order": "none"}, "notes_on_the_results": {"notes": ["The remaining notes are on the crystal's structure and ground state.", "The crystal lies 7 meV per atom above another structure of this formula, one from OQMD in space group P6_3/mmc."]}, "run_times": {"this_property": ["Our DFT code, r²SCAN single point with Bader charges (3 atoms, 4,352 k-points): 54 s on 4 vCPUs (Intel Xeon)."]}}